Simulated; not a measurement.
{"formula": "Zr6RuZn5", "space_group": "Cmmm", "property": "electric field gradients and quadrupole couplings", "method": {"name": "r²SCAN", "program": "dft", "known_error": "In our tests on 74 crystals, 83 quadrupole couplings of various elements lay typically 10% from the measured ones, and within 25% four times in five, though small ones can be far off."}, "notes": ["The gradients are for atoms at rest. Vzz is the tensor's principal value of largest size. A coupling is the size of eQVzz/h, for the isotope's tabulated quadrupole moment Q (Stone, IAEA, INDC(NDS)-0833, 2021). A site's number counts its element's sites in the structure's order."], "caution": "Some of these results are doubtful; see the notes after them.", "values": {"sites": {"Zr1": {"Vzz_1e21_V_per_m2": -4.01, "asymmetry": 0.49, "isotope": "91Zr", "quadrupole_coupling_size_MHz": 17.1, "highest_NQR_line_MHz": 4.91}, "Zr2": {"Vzz_1e21_V_per_m2": -3.76, "asymmetry": 0.13, "isotope": "91Zr", "quadrupole_coupling_size_MHz": 16.0, "highest_NQR_line_MHz": 4.78}, "Ru": {"Vzz_1e21_V_per_m2": 1.7, "asymmetry": 0.42, "isotope": "101Ru", "quadrupole_coupling_size_MHz": 18.9, "highest_NQR_line_MHz": 5.5}, "Zn1": {"Vzz_1e21_V_per_m2": 1.74, "asymmetry": 0.14, "Vzz_axis": "along c", "isotope": "67Zn", "quadrupole_coupling_size_MHz": 5.12, "highest_NQR_line_MHz": 1.53}, "Zn2": {"Vzz_1e21_V_per_m2": -0.67, "asymmetry": 0.86, "Vzz_axis": "along c", "isotope": "67Zn", "quadrupole_coupling_size_MHz": 1.98, "highest_NQR_line_MHz": 0.535}, "Zn3": {"Vzz_1e21_V_per_m2": 0.22, "asymmetry": 0.48, "Vzz_axis": "along c", "isotope": "67Zn", "quadrupole_coupling_size_MHz": 0.653, "highest_NQR_line_MHz": 0.188}}}, "structure": {"cell": {"a": 4.681, "b": 14.036, "c": 6.642}, "sites": [["Zr", "4k", 0, 0, 0.2486], ["Zr", "8n", 0, 0.3357, 0.2472], ["Ru", "2b", 0.5, 0, 0], ["Zn", "2c", 0.5, 0, 0.5], ["Zn", "4i", 0, 0.1663, 0], ["Zn", "4j", 0, 0.1704, 0.5]], "relaxed_in": "r²SCAN", "starting_structure": "a calculated one from the Alexandria database"}, "ground_state": {"method": "r²SCAN", "program": "dft", "energy_above_hull_meV_per_atom": 22, "magnetic_order": "none"}, "notes_on_the_results": {"notes": ["At Zr1, Zr2 and Ru, a coarser mesh of k-points may change the gradient by up to a quarter, or by 0.04 × 10²¹ V/m² where it is small.", "Where the asymmetry is near 1, Vzz's sign and axis say little."]}, "run_times": {"this_property": ["r²SCAN single point with electric field gradients, 2 runs (12 atoms): 10 s (432 k-points) and 21 s (900 k-points) on 16 vCPUs (AMD EPYC)."]}}